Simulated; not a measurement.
{"property": "XPS core-level shifts at a defect", "host": "orthorhombic Si₂N₂O", "formula": "Si2N2O", "space_group": "Cmc2_1", "defect": "a vacancy of N", "symbol": "v_N(+1)", "charge": 1, "series": ["Core-level shifts of the host's atoms around native defects in orthorhombic Si₂N₂O"], "method": "Every value is calculated by DFT, and not measured, in the plane-wave PAW program VASP 6.6.1. The cell has 160 sites, on a lattice from r²SCAN in our DFT code, with one mean-value k-point, a cutoff of 410 eV and the PAW files N, O and Si_GW. The start is the lowest state of this charge in an earlier search of many sites, shapes and spins, in r²SCAN and HSE06. Its relaxation is in the meta-GGA r²SCAN, as a closed shell. That state's bonds, charges and core levels are used to choose at most three atoms, within 5.5 Å of the defect. On that structure, r²SCAN, the screened hybrid HSE06 and the GGA PBEsol give each one's binding energy as the difference of two total energies (ΔSCF), without and with a whole core hole. Its electron leaves the cell, the valence electrons relax, and the atoms and the other core electrons are held. The hole has no spin, and there is no spin–orbit coupling. Such an energy holds a constant of the PAW file, so only its shift is given, from a reference in the same supercell. Our own code aligns each cell with the perfect one by its far atoms' core levels, and takes out the potential of a charged defect's images, as Kumagai and Oba's point charges (Phys. Rev. B 89, 195205) in the crystal's calculated static permittivity. Bader charges are from critic2, with the smooth valence density summed in the whole density's basins, so they can differ from all-electron ones. The warm-ups start from neutral atoms' density, which in a charged cell draws a harmless warning from VASP's mixer (BRMIX).", "definitions": "A positive shift is to a higher binding energy. It's that between two peaks of one sample, with one Fermi level, in the limit of few defects. A defect that moves the Fermi level also moves all the peaks together, which isn't counted. A charged defect's own potential is counted, with no screening by free carriers or by a nearby defect of the other sign. The initial-state part is from the Kohn–Sham core level in the ground state, and the screening part is the rest, which is negative where the electrons screen the hole better than at the reference. The final state is the one that an SCF with a closed shell reached, and there are no satellites, widths or intensities. Few atoms lie beside a dilute defect, so a shift doesn't show that its peak could be seen. A small v is a vacancy.", "lab_check": "This method missed its lab check, whose mark was a mean miss of 25%. On 36 shifts of a host's atom with one or two known bonds changed, r²SCAN's mean miss was 0.63 eV, or 56% of the measured shifts' mean size (59% in HSE06 and 52% in PBEsol). Of the 34 that were measured at 0.3 eV or more, it gave 33 the right sign and 1 almost no shift, but it gave the smaller shift of Si–H in silicon the wrong sign. All are lines of O, C, Si, Ge or As, so no metal's line was checked, and none was measured at a lone defect in a bulk crystal. They are of the same bond at a surface, at an interface or in a film, where its strain, screening and charge differ. Our shift was too large in 13 of the 14 where our defect was charged (mostly O–H), and too small in 15 of the 22 where it was neutral. On 6 shifts between two forms of a guest, mostly in heavily doped or implanted samples, r²SCAN's mean miss was 2.55 eV (89%), with every sign right. Most of that miss is from two shifts in SiO₂ between forms of opposite charge, which it made about 2.5 times too large.", "known_error": "In our tests in r²SCAN, a cell about twice as large moved 35 shifts at 16 charged defects by a mean 0.02 eV (1.5% of their mean size) and at most 0.08, and 12 shifts at 6 neutral ones by a mean 0.04 eV (6%) and at most 0.15, at a deep defect in silicon. A cutoff of 600 eV with harder PAW files for the light elements moved 20 shifts by a mean 0.01 eV (0.7%). Like atoms' core levels in the perfect cells differ by up to 0.04 eV, and mostly by under 0.01, so a shift of under 0.1 eV means little. Searching 61 defects again, with three times the random moves, found a lower state at 7 of their 183 stable charges (4%).", "notes": ["Any electrons in the empty site are counted in its neighbours' Bader charges, and can be shared out unevenly among like atoms, so only their sum is reliable.", "In our tests on a few gas molecules, the frozen core of this PAW file for Si made Si 2p shifts about 10% larger than all-electron ΔSCF's in PySCF with bonds to F or Cl, and about 20% with bonds to O."], "lines": [{"line": "Si 2p", "atom": "Si1", "which": "the Si whose bonds the defect changes most, or one of several such, which is on or near a site of its own, 1.7 Å from the nearest part of the defect", "neighbours_in_r²SCAN": "1 O at 1.61 Å and 2 N at 1.71 to 1.72 Å", "Bader_charge_in_r²SCAN_e": 2.46, "against": "the line of Si in the perfect crystal", "shift_eV": {"r²SCAN": 0.71, "HSE06": 0.81, "PBEsol": 0.72}, "agreement_between_methods": "The three methods agree on the sign. They span 0.10 eV, or 13% of their mean size.", "parts_in_r²SCAN_eV": {"initial_state": 1.33, "screening": -0.62}, "alignment_and_images_included_in_r²SCAN_eV": 0.5, "reference_sites_in_r²SCAN": [{"neighbours": "1 O at 1.63 Å and 3 N at 1.72 to 1.73 Å", "Bader_charge_e": 3.13}]}, {"line": "O 1s", "atom": "O4", "which": "of the O at and around the defect, the one with the largest initial-state shift, which is on or near a site of its own, 2.6 Å from the nearest part of the defect", "neighbours_in_r²SCAN": "2 Si at 1.60 to 1.65 Å", "Bader_charge_in_r²SCAN_e": -1.63, "against": "the line of O in the perfect crystal", "shift_eV": {"r²SCAN": 0.91, "HSE06": 0.94, "PBEsol": 0.89}, "agreement_between_methods": "The three methods agree on the sign. They span 0.05 eV, or 5% of their mean size.", "parts_in_r²SCAN_eV": {"initial_state": 1.15, "screening": -0.24}, "alignment_and_images_included_in_r²SCAN_eV": 0.49, "reference_sites_in_r²SCAN": [{"neighbours": "2 Si at 1.63 Å", "Bader_charge_e": -1.64}]}, {"line": "N 1s", "atom": "N7", "which": "of the N at and around the defect, the one with the largest initial-state shift, which is on or near a site of its own, 2.7 Å from the nearest part of the defect", "neighbours_in_r²SCAN": "3 Si at 1.70 to 1.75 Å", "Bader_charge_in_r²SCAN_e": -2.29, "against": "the line of N in the perfect crystal", "shift_eV": {"r²SCAN": 0.85, "HSE06": 0.87, "PBEsol": 0.82}, "agreement_between_methods": "The three methods agree on the sign. They span 0.05 eV, or 6% of their mean size.", "parts_in_r²SCAN_eV": {"initial_state": 1.06, "screening": -0.21}, "alignment_and_images_included_in_r²SCAN_eV": 0.49, "reference_sites_in_r²SCAN": [{"neighbours": "3 Si at 1.72 to 1.73 Å", "Bader_charge_e": -2.31}]}], "structure_in_r²SCAN": {"shape": "A 3-fold site of N is empty.", "largest_force_eV_per_Å": 0.03, "triplet_above_the_closed_shell_at_this_structure_and_k_point_eV": 3.39, "nearest_and_most_shifted_atoms": {"columns": "atom, x, y and z (Å from the defect's middle), Bader charge (e), and initial-state shift (eV; N 1s, O 1s and Si 2p) from its own site in the perfect crystal, or for one of the defect's own atoms from its reference", "rows": ["Si1 0.326 -0.142 1.625 +2.46 +1.33", "Si2 -0.927 -1.236 -0.739 +2.56 +1.40", "Si3 0.349 1.529 -0.752 +2.63 +1.44", "O4 1.918 1.658 -0.465 -1.63 +1.15", "O5 1.900 -0.477 1.708 -1.63 +0.96", "O6 -2.466 -0.839 -0.469 -1.63 +1.10", "N7 -0.027 1.340 -2.398 -2.29 +1.06", "N8 -0.032 1.351 2.396 -2.29 +0.91", "N9 -0.508 -2.712 0.015 -2.28 +1.05", "N10 -0.577 2.725 0.012 -2.30 +1.03", "N11 -0.515 -1.375 -2.390 -2.29 +0.93", "N12 -0.570 -1.374 2.407 -2.29 +0.87", "Si13 0.390 -0.148 -3.189 +3.13 +0.68", "Si14 -0.960 2.618 1.690 +3.13 +0.65", "Si15 -0.922 -2.904 1.685 +3.13 +0.63", "O16 1.955 -0.462 -2.926 -1.64 +0.60"]}, "primitive_cell_Å": ["0.0000 0.0000 4.8559", "4.4423 2.7505 0.0000", "-4.4423 2.7505 0.0000"], "supercell_matrix": [[-2, 2, 1], [-2, -2, -1], [0, -2, 1]], "nearest_image_Å": 13.5}, "run_times": ["r²SCAN relaxation in VASP, with core levels and a triplet's single point (159 atoms): 1,381 s on 16 vCPUs (AMD EPYC).", "r²SCAN relaxation of the perfect cell in VASP, with core levels (160 atoms): 292 s on 16 vCPUs (AMD EPYC).", "r²SCAN single point in VASP, and its Bader charges in critic2, 2 runs (159 to 160 atoms): 174 to 393 s each on 16 vCPUs (AMD EPYC).", "r²SCAN single points without a core hole and with each, in VASP, from a semilocal warm-up, 4 runs (159 to 160 atoms): 330 to 780 s each on 16 vCPUs (AMD EPYC).", "HSE06 single point without a core hole, in VASP, from a semilocal warm-up, 2 runs (159 to 160 atoms): 590 to 838 s each on 16 vCPUs (AMD EPYC).", "HSE06 single point with a core hole, in VASP, from a semilocal warm-up, 6 runs (159 to 160 atoms): 564 to 813 s each on 16 vCPUs (AMD EPYC, Intel Xeon).", "PBEsol single points without a core hole and with each, in VASP, from a semilocal warm-up, 4 runs (159 to 160 atoms): 149 to 371 s each on 16 vCPUs (AMD EPYC).", "PBEsol single point without a core hole, in VASP, from a semilocal warm-up (160 atoms): 70 s on 16 vCPUs (AMD EPYC)."]}